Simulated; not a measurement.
{"formula": "CeEr2YN4", "space_group": "P2/m", "property": "magnetic ground state among collinear orders", "method": {"name": "r²SCAN", "program": "our DFT code", "known_error": "On compounds of Ce, Yb and the actinides in our tests, it told rightly whether a magnet has a net moment or is an antiferromagnet in 29 of 41, and gave moments to 30 of 43 that have no magnetic order. Its competing phases and elements may have used any of our builds. Put on one zero, their energies agreed within 0.13 meV per atom in nine of ten, but about one magnetic run in fifty ended in another state."}, "notes": ["The moments are spins alone, and a site's is that within a sphere whose radius is about 0.4 of its atom's shortest bond.", "Er is calculated as trivalent, with its 4f electrons held in the core, so their moment and levels are left out. Its PAW file is pslibrary's, regenerated with an added f projector that was set by agreement with VASP.", "r²SCAN leaves the 4f electron of trivalent Ce at the Fermi level, which can make an insulator a metal. A partly filled 4f shell has several states in r²SCAN, and a calculation can end in one that is up to 0.1 eV per atom above the lowest.", "r²SCAN can give a metal moments that are too large, or that the real one lacks, and can choose the wrong order.", "The moment on Ce is the spin alone, without the orbital moment, which opposes the spin and is usually larger."], "caution": "Some of these results are doubtful; see the notes after them.", "structure": {"cell": {"a": 5.999, "b": 3.464, "c": 6.002, "beta": 109.32}, "sites": [["Ce", "1a", 0, 0, 0], ["Er", "1f", 0, 0.5, 0.5], ["Er", "1g", 0.5, 0, 0.5], ["Y", "1e", 0.5, 0.5, 0], ["N", "2m", 0.2488, 0, 0.7461], ["N", "2n", 0.2541, 0.5, 0.2568]], "relaxed_in": "r²SCAN", "starting_structure": "a calculated one from the Alexandria database"}, "values": {"magnetic_order_without_the_4f_moments_of_Er": "antiferromagnetic", "kind_of_order_is_decided_in_this_method": false, "net_moment_without_the_4f_moments_of_Er_μB_per_formula_unit": 0.0, "site_moments_without_the_4f_moments_of_Er_μB": {"Ce": [0.47, -0.47]}, "list_of_orders": [{"order": "the ground state's order (spins opposed in none of the Ce–Ce pairs at 3.46 Å and all at 6.00 Å)", "energy_meV_per_magnetic_atom": -2.5}, {"order": "parallel spins", "energy_meV_per_magnetic_atom": 0}, {"order": "spins opposed in none of the Ce–Ce pairs at 3.46 Å and half at 6.00 Å", "energy_meV_per_magnetic_atom": 1.1}, {"order": "spins opposed in half of the Ce–Ce pairs at 3.46 Å and half at 6.00 Å", "energy_meV_per_magnetic_atom": 8.5}, {"order": "spins opposed in all of the Ce–Ce pairs at 3.46 Å and all at 6.00 Å", "energy_meV_per_magnetic_atom": 15.3}]}, "ground_state": {"method": "r²SCAN", "program": "our DFT code", "energy_above_hull_meV_per_atom": 23}, "notes_on_the_results": {"notes": ["By their coarse meshes of k-points, the list's energies can be several meV off.", "The magnetic order is undecided, since the lowest states are too close to rank with confidence. One of them has a net moment of 0.6 μB per formula unit, and the values are for another. Spins are parallel out to 3.46 Å, and opposed in all of the Ce–Ce pairs at 6.00 Å and in 2/3 at 6.93 Å. The spins form alternating (1 0 −1) layers, 4.9 Å apart.", "This is the lowest state found from 11 collinear starts. The list's distances and energies, per Ce, are from rougher runs with fewer k-points, on the structure relaxed from parallel spins. With the full k-points, and relaxed only where that promised a gain, this state lies 0.8 meV per Ce below parallel spins. Relaxing this order promised next to no gain, so its structure is the one to which the parallel start relaxed. The list leaves out further states, from +9.2 up."]}}